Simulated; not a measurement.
{"formula": "Mg4Ga15Al", "space_group": "P4/mmm", "property": "electric field gradients and quadrupole couplings", "method": {"name": "r²SCAN", "program": "dft", "known_error": "In our tests on 74 crystals, 83 quadrupole couplings of various elements lay typically 10% from the measured ones, and within 25% four times in five, though small ones can be far off."}, "notes": ["The gradients are for atoms at rest. Vzz is the tensor's principal value of largest size. A coupling is the size of eQVzz/h, for the isotope's tabulated quadrupole moment Q (Stone, IAEA, INDC(NDS)-0833, 2021). A site's number counts its element's sites in the structure's order."], "caution": "Some of these results are doubtful; see the notes after them.", "structure": {"cell": {"a": 4.158, "c": 20.461}, "sites": [["Mg", "2g", 0, 0, 0.1985], ["Mg", "2g", 0, 0, 0.3993], ["Ga", "1c", 0.5, 0.5, 0], ["Ga", "2e", 0, 0.5, 0.5], ["Ga", "2h", 0.5, 0.5, 0.1981], ["Ga", "2h", 0.5, 0.5, 0.3989], ["Ga", "4i", 0, 0.5, 0.0965], ["Ga", "4i", 0, 0.5, 0.2988], ["Al", "1a", 0, 0, 0]], "relaxed_in": "r²SCAN", "starting_structure": "a calculated one from the Alexandria database"}, "values": {"sites": {"Mg1": {"Vzz_1e21_V_per_m2": -0.03}, "Mg2": {"Vzz_1e21_V_per_m2": -0.03}, "Ga1": {"Vzz_1e21_V_per_m2": null}, "Ga2": {"Vzz_1e21_V_per_m2": 2.57, "asymmetry": 0.03, "isotope": "69Ga", "quadrupole_coupling_size_MHz": 10.6, "highest_NQR_line_MHz": 5.32}, "Ga3": {"Vzz_1e21_V_per_m2": 2.36, "asymmetry": 0.0, "isotope": "69Ga", "quadrupole_coupling_size_MHz": 9.76, "highest_NQR_line_MHz": 4.88}, "Ga4": {"Vzz_1e21_V_per_m2": 2.48, "asymmetry": 0.0, "isotope": "69Ga", "quadrupole_coupling_size_MHz": 10.3, "highest_NQR_line_MHz": 5.14}, "Ga5": {"Vzz_1e21_V_per_m2": 2.43, "asymmetry": 0.19, "isotope": "69Ga", "quadrupole_coupling_size_MHz": 10.0, "highest_NQR_line_MHz": 5.05}, "Ga6": {"Vzz_1e21_V_per_m2": 2.53, "asymmetry": 0.15, "isotope": "69Ga", "quadrupole_coupling_size_MHz": 10.4, "highest_NQR_line_MHz": 5.24}, "Al": {"Vzz_1e21_V_per_m2": -0.04, "asymmetry": 0.0, "Vzz_axis": "along c", "isotope": "27Al", "quadrupole_coupling_size_MHz": 0.145, "highest_NQR_line_MHz": 0.043}}}, "ground_state": {"method": "r²SCAN", "program": "dft", "energy_above_hull_meV_per_atom": 88, "magnetic_order": "none"}, "notes_on_the_results": {"notes": ["In 10²¹ V/m², Vzz comes out as +0.44 (asymmetry 0.00) at Ga1. That isn't given as a value, since it changes much with the k-points.", "At Al, a coarser mesh of k-points changes the gradient by 30%.", "By Löwdin's projections, Al's p orbital along the axis of Vzz holds 0.59 electrons, and the two across it 0.58 each on average. These counts move charge from anions to cations, so they compare only between sites with like neighbours, and to about 0.03 electron. In our tests an imbalance of under 0.2 electron followed the gradient poorly.", "At Mg1, Mg2, Ga2, Ga3, Ga4, Ga5 and Ga6, a coarser mesh of k-points may change the gradient by up to a quarter, or by 0.04 × 10²¹ V/m² where it is small.", "At Mg1 the asymmetry comes out as 0.00, and 25Mg's coupling and highest NQR line as 0.126 and 0.038 MHz. Only Vzz is given as a value, and it shows only that the gradient is near zero, since in a metal so small a one may be mostly the k-mesh's noise.", "At Mg2 the asymmetry comes out as 0.00, and 25Mg's coupling and highest NQR line as 0.122 and 0.037 MHz. Only Vzz is given as a value, and it shows only that the gradient is near zero, since in a metal so small a one may be mostly the k-mesh's noise."]}, "run_times": {"this_property": ["r²SCAN single point with electric field gradients, 2 runs (20 atoms): 13 s (288 k-points) and 19 s (512 k-points) on 16 vCPUs (AMD EPYC).", "r²SCAN single point (20 atoms, 676 k-points): 31 s on 16 vCPUs (AMD EPYC).", "Together these used 17 vCPU-minutes."]}}